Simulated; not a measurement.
{"title": "Selective deposition: a molecule's loss from a full layer of BuSH [butanethiol] on amorphous MoO₃ with 4.1 OH per nm² (a model of molybdenum's native oxide), by H₂O [water]", "notation": "A star marks what is bound to the surface. Where an atom or a bond is called the face's, it may be the layer's.", "scope": "Only a few sorts of loss were searched, and “the by-product” is whatever leaves the layer. No other isomer of what leaves was searched.", "series": [{"series": "Selective deposition: a molecule's loss from a layer of BuSH [butanethiol] on each surface, by H₂O [water]", "what_changes": "the surface"}, {"series": "Selective deposition: a molecule's loss from a layer of each inhibitor on amorphous MoO₃ with 4.1 OH per nm² (a model of molybdenum's native oxide), by H₂O [water]", "what_changes": "the inhibitor"}, {"series": "Selective deposition: a molecule's loss from a layer of BuSH [butanethiol] on amorphous MoO₃ with 4.1 OH per nm² (a model of molybdenum's native oxide), by each co-reactant", "what_changes": "the co-reactant"}], "method": {"slab": "The slab is a free film of fixed area, which a learned potential quenched from the melt, gave three split water molecules on top, and annealed. r²SCAN+rVV10 then relaxed it, and found no lower form in three anneals of 2 ps from 600 K. Its lower part is held, and its back is bare. It carries a layer of C₄H₉S from BuSH, held by S–Mo bonds, in place of some of the face's OH (BuSH + OH* → C₄H₉S* + H₂O), with 6 in the cell, or 4.1 per nm². Learned potentials proposed that packing, and it's full by our own criterion. For each sort of loss up to three molecules were tried, from the half that the potential finds better held (or the nearest pairs, for a disulfide), and the easiest is given. A weaker one may go sooner, and the last ones later. For this record DFT relaxed all but the 43 held atoms of the slab's 177 (Mo₂₄C₂₄H₅₄S₆O₆₉), in a periodic cell of 13.00 by 13.00 Å at 120° (1.46 nm²) that is 32.5 Å high.", "dft": "Plane-wave PAW DFT, with a cutoff of 540 eV (around which the plane waves fade out), the Γ point alone, Gaussian smearing of 0.01 eV and a dipole correction. Each gas is one molecule in a box, at the same cutoff. Structures were converged on r²SCAN+rVV10's own forces, to 0.03 eV/Å unless a doubt says otherwise, by our optimiser, in which a learned potential only chooses the next point. Each energy is then a single point with a search for lower electronic states, magnetic ones included. The values in HSE06-D3(BJ), optB88-vdW and rev-vdW-DF2 are such single points on r²SCAN+rVV10's structures, and not those methods' own minima or saddles. ωB97M-V was run only where r²SCAN+rVV10 gives the slab a gap of over 1.2 eV in all the states concerned.", "search_for_poses": "The bound state is the lowest unreacted one that the searches for reactions met, so only places near the reacting sites were tried.", "search_for_reactions": "The sorts of reaction were chosen by rule, from the molecule's groups and the face's sites. Each was searched with the potential PET-MAD (PET-MAD-S 1.6, learned from r²SCAN without spin), with D3(BJ) added, from many docked starts at a few sites of each kind, by climbing from half-made bonds and by driving them. DFT followed the likeliest paths of the likeliest sorts, going by their tops and by how firmly their products are held. A product is its own path's, where one was joined, and a lower one may lie at another site. No barrier was searched for between the gas, the bound state and a path's own start. A lower path, or another reaction altogether, may exist.", "warnings": "The optimiser's points go through the program's interface for dynamics, which can warn of a trajectory's energy whenever the search jumps to an unrelated structure. A real change of electronic state at a given structure shows against its single point, and is then listed as a doubt.", "states": "All of these are r²SCAN+rVV10's, unless a key names another method. An atom's number is its place in the cell, and a bonded neighbour is any atom within about 1.3 times the sum of the covalent radii, which at a saddle can be a mere contact. An imaginary wavenumber is from DFT's curvature along a direction that the optimiser's model gave, so its size is a lower limit. Atoms' moments are Hirshfeld's. A slab's gap and edges are those of the whole thin slab at its k-points, surface states and underside included, so they aren't the material's own. Where a molecule has no bound empty level, its LUMO is a state of its box. The dipole is the whole cell's, and is positive where its positive end is on top. Positions are those of the molecule and the atoms that hold it, with the vacuum along +z."}, "known_errors": ["This method's transition states missed our check against measurements: r²SCAN+rVV10 put 18 of 19, mostly of small molecules on silicon and metals, lower against the gas than experiments do, and was off by 0.38 eV on average (76% of their mean size, or 3.7 decades in a rate at 250 °C), and rev-vdW-DF2 by 0.30 eV (59%). A second check judged r²SCAN+rVV10's mean errors by pass marks that we fixed beforehand. Its measurements are mostly of small molecules, and its desorptions mostly of weakly bound ones, near 200 K. The 55 free-energy barriers to desorption from metals were 22% off, mostly too high, which passes, but is no better than guessing one value for all (rev-vdW-DF2 was 30% off, mostly too low, and misses). Without Au and Ag r²SCAN+rVV10's error is 32%, which would miss. The 31 on bare oxides and graphite were 18% off, which passes (rev-vdW-DF2 was 29% off, and misses). The 20 prefactors of desorption were 1.5 decades off, mostly too high, which only just passes, but is no better than guessing one value for all. The 16 free-energy barriers to a first reaction on metals were 26% off, mostly too low, which misses (rev-vdW-DF2 was 26% off, mostly too low, and misses). The 14 free-energy barriers to a layer's decomposition on metals were 51% off, mostly too high, which misses, and is no better than guessing one value for all (rev-vdW-DF2 was 50% off, and misses). The worst was four times too high, in a perfect layer that left its fragments no free site, and 3 more layers gave no value. The 10 chances that a precursor reacts at a collision were 4.2 decades off, too high in 8, which misses, and is no better than guessing one value for all (rev-vdW-DF2 was 4.0 decades off, too high in 8, and misses). About half of those references are our estimates from the dose that saturates a face, whereas the calculation is for its best site. The 12 chances that H₂ or CH₄ reacts at a collision with a metal were 1.6 decades off, too high in 12, which passes (rev-vdW-DF2 was 1.0 decades off, too high in 10, and passes). The 43 full layers' densities were 27% off, which misses. On metals the outcome was right for 42 of 43 molecules that react on heating, and 18 of 27 that leave whole, which misses. Another 5 of its slowest cases hadn't ended. No rate was checked for a precursor of Mo, Ru or Hf, on a native oxide, or for any precursor on a layer.", "Outside the rates, energies are electronic ones, extrapolated to no smearing, with no zero-point, thermal or entropy terms and no spin–orbit coupling. They hold for this slab and coverage, and the slab's size wasn't varied for this case.", "The layer is one small, perfect patch, and its neighbours' rearranging adds noise to every energy. A molecule beside a gap, a step or an earlier loss may go much sooner. One that has made further bonds to the face or to its neighbours, which this layer leaves out, may go much later.", "These are calculated steps on ideal slabs, and no forecast of whether or where a film grows, even where the methods agree. A rule that we built on such steps called 22 of 50 published cases of selective deposition rightly (44%), where always saying “no selectivity” gets 25."], "doubts": ["This is one patch of 1.5 nm² of one glass, whose sites differ from each other and from other patches'. It has a hollow about 5 Å deep. All of its Mo is Mo(VI), where a real native oxide has lower oxides and the metal beneath it, which can take or give electrons.", "Some of these results are doubtful; see the notes after them."], "reactions": [{"sort": "the group's replacement by the co-reactant", "equation": "C₄H₉S* + H₂O → BuSH + OH*", "outcome": "DFT joined no sound path from the reactants to the product. Nor did it find a saddle near the proposed top.", "doubts": ["Some of these results are doubtful; see the notes after them."], "values": [{"quantity": "barrier, from the bound molecule to the constrained top"}, {"quantity": "energy of the constrained top, from the reactants apart", "eV": {"r²SCAN+rVV10": 0.81, "HSE06-D3(BJ)": 1.34, "optB88-vdW": 0.76, "rev-vdW-DF2": 0.89}, "agreement": "The slab's 4 methods with dispersion agree on the sign, and span 0.58 eV, or 72% of r²SCAN+rVV10's value."}, {"quantity": "reaction energy with the by-product in the gas, from the reactants apart", "eV": {"r²SCAN+rVV10": 0.2, "HSE06-D3(BJ)": 0.73, "optB88-vdW": 0.36, "rev-vdW-DF2": 0.27}, "agreement": "The slab's 4 methods with dispersion agree on the sign, and span 0.53 eV, or 265% of r²SCAN+rVV10's value."}], "notes": ["HSE06-D3(BJ)'s values are less sure, since the program warned of the surface before the step, the adsorbed complex, the surface after the step and the constrained top (dispersion reference change)."], "states": [{"state": "the constrained top", "lengths_Å": {"H179–S112": 1.35, "O178–Mo16": 1.99, "O178–H179": 2.24, "S112–Mo16": 3.96, "S112–Mo55": 3.69}, "bonded_neighbours_Å": {"Mo16": "O13 1.68, O25 1.75, O22 1.89, O178 1.99, S154 2.57", "Mo55": "O9 1.70, O69 1.76, O7 1.77, O19 2.19, S154 2.47", "S112": "H179 1.35, C111 1.82", "O178": "H180 0.97, Mo16 1.99", "H179": "S112 1.35"}, "bader_charges_e": {"Mo16": 2.64, "Mo55": 2.62, "S112": -0.06, "O178": -1.18, "H179": 0.03}, "gap_eV": {"r²SCAN+rVV10": 0.94, "HSE06-D3(BJ)": 1.47}, "dipole_e_Å": 1.87}, {"state": "the surface after the step", "is": "a minimum", "lengths_Å": {"O178–Mo71": 1.9}, "bonded_neighbours_Å": {"Mo71": "O37 1.67, O178 1.90, O18 1.94, O60 2.07, O7 2.26, S98 2.32", "O178": "H180 0.97, Mo71 1.90"}, "bader_charges_e": {"Mo71": 2.62, "O178": -1.09}, "gap_eV": {"r²SCAN+rVV10": 1.21, "HSE06-D3(BJ)": 1.83}, "band_edges_from_the_vacuum_eV": {"r²SCAN+rVV10": {"highest_filled": -5.91, "lowest_empty": -4.71}, "HSE06-D3(BJ)": {"highest_filled": -6.39, "lowest_empty": -4.56}}, "dipole_e_Å": 1.56, "other_bonds_since_the_reactants": "O7–Mo67 formed"}], "positions_Å": {"the constrained top": "O7 -6.17 10.18 16.46; O9 -4.39 11.74 17.67; O13 0.01 7.33 16.02; Mo16 -1.65 7.50 16.10; O19 -4.45 9.35 14.65; O22 -2.44 5.78 16.14; O25 -2.16 7.87 14.47; Mo55 -4.56 10.86 16.23; O69 -4.49 12.07 14.95; Mo71 -8.25 10.14 15.85; C111 -6.30 6.77 18.98; S112 -4.99 7.78 18.21; S154 -2.29 9.95 16.57; C164 -8.61 9.34 22.50; C165 -8.50 9.50 20.99; C166 -7.52 10.59 20.59; C167 -7.11 10.56 19.12; S168 -8.55 10.81 18.06; H169 -9.33 8.56 22.77; H170 -7.65 9.06 22.93; H171 -8.93 10.27 22.98; H172 -9.49 9.72 20.56; H173 -8.19 8.56 20.54; H174 -7.92 11.58 20.85; H175 -6.59 10.48 21.17; H176 -6.65 9.60 18.86; H177 -6.38 11.33 18.88; O178 -1.90 7.57 18.08; H179 -3.96 7.29 18.92; H180 -1.38 6.84 18.47", "the surface after the step": "O7 -6.21 9.73 16.08; O9 -5.21 11.89 17.52; O13 -1.04 7.97 17.05; Mo16 -2.40 8.10 16.07; O19 -4.24 8.98 14.81; O22 -3.31 6.49 16.45; O25 -1.84 7.90 14.45; Mo55 -4.75 10.80 16.31; O69 -4.51 11.81 14.84; Mo71 -8.39 10.19 15.74; C111 -5.38 7.88 18.36; S112 -4.01 9.00 17.92; S154 -2.27 10.61 16.25; O178 -8.10 11.18 17.33; H180 -7.19 11.43 17.57"}, "notes_on_the_results": {"doubts": ["Its top is no saddle, but a structure on the way that stands in for one, so it's rough."]}}], "rates": {"about": "Rates are by transition-state theory, from each named method's energies on r²SCAN+rVV10's structures, with a value for each temperature. The spread is the range of the methods' logarithms. rev-vdW-DF2 and optB88-vdW are close kin, so their agreement shows little. Gases are ideal, with their translation, rigid rotation, symmetry number and spin. Calculated vibrations are r²SCAN+rVV10's harmonic ones, of the whole molecule and of the surface's light atoms that it engages. A small imaginary one counts as real, and any under 50 cm⁻¹ is raised to that. Estimated vibrations come from a rule of ours, which turns a gas's rigid motions into soft vibrations and is fitted to calculated ones, so their prefactors are only typical ones. On 919 calculated states, most of them outside that fit, it misses the free energy's thermal part by 12% on average (about 13-fold in a rate at 280 °C), and by far more with bulky ligands, so it's shifted to match a like calculated state where there is one. Every site is taken to cover 0.2 nm², to match the calculated one, to ignore its neighbours and to trap each molecule that strikes it while it's empty. Desorption follows from that by detailed balance. “At once” marks a constant over kT/h, about 10¹³ s⁻¹, where this theory fails and no spread is given. A reaction's rate is how fast an unreacted site is converted for good, if that were its only reaction. A layer's group that leaves as a molecule counts as lost only once it's in the gas. The rate includes the wait for a molecule, so it can't exceed the collisions, and methods that all reach that limit may still differ on the barrier. Tunnelling, other conformers and a weakly bound molecule's free gliding are left out, so the spread isn't the whole error. These are single steps on an ideal face, and not rates of growth. An estimate of a top's vibrations is raised by 0.18 eV at 500 K, which is the median excess of the calculated ones in like losses.", "celsius": [150, 250, 350, 450], "gas_pressure_Pa": 10, "log10_collisions_with_a_site_per_second": [4.8, 4.7, 4.7, 4.7], "the_whole_molecule": {"vibrations": "calculated", "entropy_of_adsorption_J_per_mol_K_at_250_C_and_1_bar": -139, "desorption": {"log10_prefactor_per_second_at_250_C": 15.8, "arrhenius_activation_energy_eV_at_250_C": {"r²SCAN+rVV10": 0.56, "rev-vdW-DF2": 0.32, "optB88-vdW": 0.34, "HSE06-D3(BJ)": 0.66}, "log10_rate_constant_per_second": {"rev-vdW-DF2": [11.9, 12.7, "at once", "at once"], "optB88-vdW": [11.7, 12.5, 13.0, "at once"], "HSE06-D3(BJ)": [7.9, 9.4, 11.1]}}, "log10_share_of_sites_taken_if_it_did_not_react": {"r²SCAN+rVV10": [-4.3, -5.7, -6.5, -7.2], "rev-vdW-DF2": [-7.1, -7.9, -8.5, -8.8], "optB88-vdW": [-6.9, -7.7, -8.3, -8.7], "HSE06-D3(BJ)": [-3.1, -4.7, -5.7, -6.5], "spread": [4.0, 3.2, 2.8, 2.3]}}, "reactions": [{"equation": "C₄H₉S* + H₂O → BuSH + OH*", "note": "A constrained structure stands in for its transition state, so its rate is rough.", "vibrations": "calculated and estimated", "over_its_transition_state_from_the_bound_molecule": {"log10_prefactor_per_second_at_250_C": 12.7, "arrhenius_activation_energy_eV_at_250_C": {"r²SCAN+rVV10": 1.53, "rev-vdW-DF2": 1.37, "optB88-vdW": 1.27, "HSE06-D3(BJ)": 2.16}, "log10_rate_constant_per_second": {"r²SCAN+rVV10": [-5.5, -2.0, 0.3, 2.1], "rev-vdW-DF2": [-3.6, -0.5, 1.6, 3.2], "optB88-vdW": [-2.4, 0.5, 2.5, 3.9], "HSE06-D3(BJ)": [-13.0, -8.1, -4.8, -2.3], "spread": [10.6, 8.6, 7.3, 6.2]}}, "log10_chance_that_a_colliding_molecule_reacts_before_it_leaves": {"r²SCAN+rVV10": [-14.6, -12.4, -10.9, -9.8], "rev-vdW-DF2": [-15.5, -13.2, -11.5, -10.3], "optB88-vdW": [-14.0, -11.9, -10.5, -9.4], "HSE06-D3(BJ)": [-21.0, -17.6, -15.2, -13.5], "spread": [7.0, 5.7, 4.7, 4.1]}, "log10_rate_per_site_per_second": {"r²SCAN+rVV10": [-9.8, -7.7, -6.2, -5.1], "rev-vdW-DF2": [-10.7, -8.4, -6.8, -5.6], "optB88-vdW": [-9.2, -7.2, -5.8, -4.7], "HSE06-D3(BJ)": [-16.2, -12.8, -10.5, -8.8], "spread": [7.0, 5.6, 4.7, 4.1]}}]}, "notes_on_the_results": {"doubts": ["The layer is crowded, in that its weakest molecule gains up to 0.3 eV less than a lone one in r²SCAN+rVV10. Any one molecule's loss can relieve that, so a fast loss may only thin the layer.", "D3's coefficients for Mo switch near these structures, by a step of about 0.18 eV for each such atom, so HSE06-D3(BJ)'s values are less sure."]}, "run_times": ["r²SCAN+rVV10 relaxation, with the learned potential PET-MAD choosing the steps, 8 runs (165 to 180 atoms): 288 to 1,247 s each on 16 vCPUs (AMD EPYC, Intel Xeon).", "r²SCAN+rVV10 single point, with a search for lower electronic states, 9 runs (165 to 180 atoms): 260 to 1,196 s each on 16 vCPUs (AMD EPYC, Intel Xeon).", "r²SCAN+rVV10 relaxation of a molecule in the DFT code, with the learned potential PET-MAD choosing the steps, 2 runs (3 to 15 atoms): 14 to 35 s each on 8 vCPUs (AMD EPYC).", "r²SCAN+rVV10 single point of a molecule in the DFT code, with a search for lower electronic states, 2 runs (3 to 15 atoms): 15 to 40 s each on 8 vCPUs (AMD EPYC).", "search for the step's paths with the learned potential PET-MAD and D3(BJ) (180 atoms): 4,760 s on 32 vCPUs (Intel Xeon).", "r²SCAN+rVV10 search for saddles and their ends in the DFT code, with the learned potential PET-MAD choosing the steps (180 atoms): 10,874 s on 16 vCPUs (AMD EPYC).", "search for the lowest product with the learned potential PET-MAD and D3(BJ) (180 atoms): 1,009 s on 32 vCPUs (AMD EPYC).", "r²SCAN+rVV10 search near a path's top in the DFT code, with the learned potential PET-MAD choosing the steps (180 atoms): 608 s on 16 vCPUs (AMD EPYC).", "rev-vdW-DF2 single point, with a search for lower electronic states, 4 runs (165 to 180 atoms): 61 to 284 s each on 16 vCPUs (AMD EPYC, Intel Xeon).", "optB88-vdW single point, with a search for lower electronic states, 4 runs (165 to 180 atoms): 73 to 156 s each on 16 vCPUs (AMD EPYC, Intel Xeon).", "HSE06-D3(BJ) single point, with a search for lower electronic states, 4 runs (165 to 180 atoms): 656 to 1,296 s each on 16 vCPUs (AMD EPYC, Intel Xeon).", "anneals by molecular dynamics, and relaxations with a learned potential, and not DFT (165 atoms): 51 s on one shared H100.", "rev-vdW-DF2 single point of a molecule in the DFT code, with a search for lower electronic states, 2 runs (3 to 15 atoms): 9 to 45 s each on 8 vCPUs (AMD EPYC, Intel Xeon).", "optB88-vdW single point of a molecule in the DFT code, with a search for lower electronic states, 2 runs (3 to 15 atoms): 16 to 44 s each on 8 vCPUs (AMD EPYC, Intel Xeon).", "HSE06-D3(BJ) single point of a molecule in the DFT code, with a search for lower electronic states, 2 runs (3 to 15 atoms): 10 to 54 s each on 8 vCPUs (AMD EPYC, Intel Xeon).", "r²SCAN+rVV10 force constants by finite differences in the DFT code, 5 runs (165 to 180 atoms): 193 to 1,955 s each on 16 vCPUs (AMD EPYC, Intel Xeon).", "r²SCAN+rVV10 force constants by finite differences in the DFT code, 2 runs (3 to 15 atoms): 57 to 683 s each on 8 vCPUs (AMD EPYC, Intel Xeon)."]}